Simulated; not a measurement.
{"formula": "Ba2ZnO3", "space_group": "C2/c", "property": "point defect", "of": {"defect": "Cr on Zn's site"}, "method": {"name": "r²SCAN supercell at one k-point, searched from several starting structures in PBEsol, relaxed in VASP, given its energies by single points in our DFT code, corrected for its size, and set against HSE06's band edges", "program": "VASP 6.6.1 for the supercells' structures, with our DFT code for their energies, our DFT code for the band edges and the permittivity, our DFT code for the search for higher spins, and pydefect 0.10.1 for the correction", "known_error": "Twenty-nine levels of Ti to Cu, nearly all in tetrahedral semiconductors, were 0.2 eV from measured ones on average, but both in gaps of over 3.5 eV were 0.8 too high; formation energies were 0.5 eV off for Schottky and Frenkel pairs, nearly all in halides, and a like calculation of neutral oxygen vacancies was 0.8 eV off. All those tests but the oxygen vacancies' had VASP's energies for the supercells, and not our DFT code's. For those energies the cells weren't relaxed again in our DFT code, which would usually change the energies only slightly. A capture's relaxation and emission peak are more sensitive to that."}, "notes": ["Charges from +4 to −2 were calculated, in a supercell of 72 atoms whose images lie 10.5 Å apart. There, at one mean-value k-point, away from Γ, VASP relaxed 37 defect structures with PBEsol, and then, with r²SCAN, the best at each charge that the defect held. A relaxation stops, often at its first step in the second functional, once it is predicted to gain under 4 meV more in the first or 8 meV in the second, and that gain is counted. One that runs out of steps may have up to 50 meV left. The size correction (after Kumagai and Oba) uses a static permittivity of 17 to 22 by axis.", "Where Cr has a partly filled d or f shell, its levels are less sure, since r²SCAN misplaces such a shell.", "The remaining notes are on the crystal's structure and ground state.", "The gap in r²SCAN is typically 20 to 30% too narrow, by our tests."], "values": {"host_band_gap_eV": 4.41, "stable_charges": null, "transition_levels": [{"charges": "+4/+3", "above_valence_band_eV": null, "below_conduction_band_eV": null}, {"charges": "+3/+2", "above_valence_band_eV": 1.03, "below_conduction_band_eV": 3.38}, {"charges": "+2/+1", "above_valence_band_eV": 2.67, "below_conduction_band_eV": 1.74}, {"charges": "+1/0", "above_valence_band_eV": 3.11, "below_conduction_band_eV": 1.3}, {"charges": "0/-1", "above_valence_band_eV": 3.67, "below_conduction_band_eV": 0.74}, {"charges": "-1/-2", "above_valence_band_eV": 4.08, "below_conduction_band_eV": 0.33}], "formation_energy_with_fermi_level_at_valence_band_top_eV": {"+4": null, "+3": -5.35, "+2": -4.32, "+1": -1.65, "0": 1.46, "-1": 5.13, "-2": 9.21}, "formation_energy_with_fermi_level_in_mid_gap_eV": 0.09, "growth_for_these_energies": {"favours_the_defect": "most", "chemical_potentials_from_elements_at_0_K_eV": {"Cr": -1.3, "Zn": -0.09}, "in_equilibrium_with": ["solid BaO from the Materials Project", "solid BaZn₁₃ from the Materials Project", "solid Ba₃CrO₅ from the Materials Project"]}, "unpaired_electrons": {"+4": 0, "+3": 1, "+2": 2, "+1": 3, "0": 4, "-1": 5, "-2": 4}, "capture_of_a_carrier": {"charge_before": 1, "captures": "hole", "zero_phonon_line_eV": 2.67, "relaxation_energy_eV": 1.29, "mean_phonon_energy_meV": 61, "huang_rhys_factor": null, "classical_barrier_to_nonradiative_capture_eV": null, "emission_peak_if_radiative_eV": 1.38, "emission_width_at_300_K_eV": 0.73}}, "structure": {"cell": {"a": 5.849, "b": 11.374, "c": 12.585, "beta": 93.29}, "sites": [["Ba", "8f", 0.2336, 0.2051, 0.3474], ["Ba", "8f", 0.2409, 0.1037, 0.925], ["Zn", "8f", 0.2294, 0.4983, 0.8362], ["O", "4e", 0, 0.003, 0.25], ["O", "4e", 0, 0.4063, 0.25], ["O", "8f", 0.1818, 0.3297, 0.8669], ["O", "8f", 0.2271, 0.0985, 0.5352]], "relaxed_in": "r²SCAN", "starting_structure": "a measured one from the Crystallography Open Database"}, "ground_state": {"method": "r²SCAN", "program": "our DFT code", "energy_above_hull_meV_per_atom": 0, "magnetic_order": "none"}, "notes_on_the_results": {"notes": ["Aligned by the mean electrostatic potential, HSE06's valence-band top lies 0.81 eV below r²SCAN's, and its conduction-band bottom 0.21 eV above r²SCAN's, whose gap is 3.39 eV with the supercell's settings. Unless it is said below, a deep level stays put while those edges move, so its depth changes by that edge's shift.", "The formation energies and levels are from single points in our DFT code with r²SCAN, at the same k-point, on the structures that VASP relaxed: the perfect cell's and the defect's at charges of +4, +3, +2, +1, 0, −1 and −2. The elements' energies are our DFT code's too, as the chemical potentials are. The structures, the spins, the orbitals that decide which states count and the relaxation that follows a capture are VASP's. So are r²SCAN's own gap and band edges above, and the energy by which the perfect crystal traps a carrier, which therefore compares only roughly with the energies here.", "At a charge of +4, it has 4 O at 1.66 Å, where Zn had 4 O at 1.97 to 2.00 Å. At a charge of +3, with one unpaired electron and 95% of the atoms' spin on one Cr, it has 4 O at 1.70 Å, where Zn had 4 O at 1.97 to 2.00 Å. At a charge of +2, with two unpaired electrons and 93% of the atoms' spin on one Cr, it has 4 O at 1.77 Å, where Zn had 4 O at 1.97 to 2.00 Å. At a charge of +1, with three unpaired electrons and 95% of the atoms' spin on one Cr, it has 4 O at 1.87 to 1.90 Å, where Zn had 4 O at 1.97 to 2.00 Å. At a charge of 0, with four unpaired electrons and 93% of the atoms' spin on one Cr, it has 4 O at 1.96 to 2.01 Å, where Zn had 4 O at 1.97 to 2.00 Å.", "Where a closed shell's last filled and first empty orbitals lay close in energy and were at least partly localised, our DFT code relaxed it in r²SCAN both without spin and as a triplet. For the charge of +4, where they lay 0.14 eV apart, the triplet puts a hole into the valence band, and so isn't counted as a state of the defect; its total energy is 0.16 eV higher than the closed shell's. No state with opposed spins and no net moment was sought.", "At a charge of +1 the defect can capture a hole from the valence-band top, which frees 2.67 eV. The atoms then move, by 2.8 amu^½ Å in mass-weighted distance, and give 1.29 eV to phonons, so the emission peaks at 1.38 eV. Of that relaxation, 0.30 eV is the correction for the cell's size, mostly for the ions' polarisation beyond it. The motion and its forces are only those within the cell. By the forces that set off that motion, the phonons' mean energy is 61 meV. That makes the band 0.66 eV wide at half its height in the cold, and 0.73 eV at 300 K. The classical barrier to capture and the Huang–Rhys factor are too sensitive to the small forces that were left on the initial structure to be given. Any error in HSE06's gap passes into these energies. Stiff modes rule the phonons' mean energy, so a Huang–Rhys factor made from it would be a lower bound. This isn't the light of a transition within Cr's own d or f shells, which wasn't calculated. The hole is taken from its band's edge, though by this method it first traps itself in this crystal, by 0.38 eV, which would lower the zero-phonon line by as much. In our tests in GaN, this method's emission peaks were 0.15 to 0.9 eV too low.", "This method gives each carrier all of its band edge's move from r²SCAN to HSE06, or none of it, though a carrier may really take a part. Carriers that several atoms near the defect share are given none, which may leave the calculated state too low at a charge of +4 and +3. So the energy at a charge of +4 turns on that, and isn't settled. That leaves the list of stable charges and the level (+4/+3) unsettled.", "These numbers aren't settled, and are only for information. The charges that came out stable are +4, +3, +2, +1, 0, −1 and −2. With the Fermi level at the valence-band top, the formation energy came out at −5.67 eV at a charge of +4. Counted from the valence-band top, the runs put the level (+4/+3) at 0.32 eV.", "O₂ is taken as no richer than at 1000 K and 1 bar, and all else is at 0 K. With the Fermi level less than 2.16 eV above the valence-band top its energy is below zero, so it would form until it had pushed the Fermi level back.", "The size correction reaches 2.2 eV, so the energy at a charge of +4 is less sure. By this method, the last hole at a charge of +4 is bound hardly more deeply, if at all, than one that traps itself in the perfect crystal, which gains 0.38 eV with its self-interaction avoided. So it may belong or pass to the host, and that charge may not be stable. Its structure at a charge of −1 and −2 isn't described here, and may differ by bonds that are broken or made. Only the nearest neighbours are listed, so longer bonds may be left out. HSE06 often makes so wide a gap too narrow, by a few tenths of an eV or, in the widest, by over 2 eV, so levels may lie further from one edge or both than is given, and one just inside the true gap may be missed. The edges' error also passes into the formation energies of charged states, and of those with a shallow or localised carrier."]}, "run_times": {"this_property": ["Our DFT code, r²SCAN single point, 9 runs: from 13 s (24 atoms, 24 k-points) to 3.2 min (72 atoms, 1 k-point, spin-polarised, charged cell) on 4 vCPUs, summing to 16 min.", "Our DFT code, HSE06 single point with band energies (24 atoms, 20 k-points, bands at 1 k-point): 2.6 min on 16 vCPUs (AMD EPYC).", "Our DFT code, r²SCAN single point with band energies (24 atoms, 50 k-points, bands at 4 k-points): 10 s on 16 vCPUs (AMD EPYC).", "Our DFT code, r²SCAN DFPT Γ-point phonons, permittivity and Born charges with their ground state (24 atoms, 24 k-points, further k-points of its own for the field's response): 72 s on 16 vCPUs (AMD EPYC).", "pydefect, finite-size charge corrections, 39 runs: 2 to 3 s each on 4 vCPUs, summing to 91 s.", "Our DFT code, r²SCAN relaxation of a supercell's atoms, to compare its spins, 2 runs (72 atoms, 1 k-point): 1.8 min (2 steps) and 7.8 min (spin-polarised, 5 steps) on 4 vCPUs (Intel Xeon).", "Its runs, timed or not, include those on the perfect crystal, and any on an element, but not those behind its hull of competing phases."]}}